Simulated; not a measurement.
{"formula": "BaMnO3", "space_group": "P6_3/mmc", "property": "relaxed structure and ground state", "method": {"name": "r²SCAN0", "program": "dft", "in_general": "The crystal is relaxed with density functional theory in a plane-wave PAW code, using r²SCAN0, a hybrid of r²SCAN with a quarter of exact exchange, with spin. DFT starts from a learned potential's guess (PET-MAD or PET-OMat) where that lies near the starting structure, and from the starting structure too where the guess goes far. A few collinear magnetic orders are tried wherever a moment survives, and the relaxation keeps the starting symmetry unless such an order lowers it. All this is at 0 K, for perfectly ordered crystals, without zero-point energy, spin–orbit coupling, a Hubbard U or long-range dispersion forces. Here r²SCAN relaxes each crystal first and searches its magnetic orders. r²SCAN0 then relaxes it again on a coarser k-mesh, and its energy is corrected to the usual mesh by the change that r²SCAN shows between the two. In HSE06, where we tested it, that leaves an error of about 2 meV per atom in an insulator, and up to 20 in a metal. Where both functionals give a crystal no moments and a gap of over 0.15 eV, and r²SCAN shows that the coarser mesh displaces its structure, that is corrected in the same way."}, "values": {"volume_Å3_per_atom": 13.48, "density_g_per_cm3": 5.92, "formation_energy_eV_per_atom": -2.457, "band_gap_eV": 5.09, "least_direct_gap_eV": 5.09, "magnetic_order": "antiferromagnetic", "net_spin_moment_μB_per_formula_unit": 0.0, "largest_atomic_spin_moment_μB": 2.6}, "structure": {"cell": {"a": 5.691, "c": 4.807}, "sites": [["Ba", "2c", "1/3", "2/3", 0.25], ["Mn", "2a", 0, 0, 0], ["O", "6h", 0.8531, 0.7062, 0.25]], "relaxed_in": "r²SCAN0", "starting_structure": "a calculated one from the Materials Project", "before_relaxation": {"space_group": "P6_3mc", "cell": {"a": 5.721, "c": 4.882}, "sites": [["Ba", "2b", "1/3", "2/3", 0], ["Mn", "2a", 0, 0, 0.2344], ["O", "6c", 0.1477, 0.8523, 0.4842]]}}, "measured": ["Measured at an unlisted temperature: a = 5.699 Å and c = 4.815 Å (Cussen and Battle, Chemistry of Materials 12, 831, 2000; COD 4002228). The relaxed volume is 0.5% smaller. In the measured cell, the relaxed fractional coordinates put every atom within 0.03 Å of its measured place."], "notes_on_the_results": {"notes": ["Relaxed BaMnO₃: space group P6_3/mmc, 10 atoms in the primitive cell, 13.48 Å³ per atom, 5.92 g/cm³", "The crystal began in space group P6_3mc with 10 atoms in the primitive cell, and ended within 0.03 Å of this higher symmetry.", "Neighbours: Ba has 12 O (6 at 2.85 and 6 at 3.03 Å) [BaO₁₂ anticuboctahedron]. Mn has 6 O at 1.88 Å [MnO₆ octahedron, angles 84 to 96°]. O has 2 Mn at 1.88 Å (79° apart) and 4 Ba (2 at 2.85 and 2 at 3.03 Å). The shortest Mn–Mn distance is 2.40 Å and Ba–Mn 3.50 Å.", "DFT ends in this structure both from the starting structure and from a learned potential's guess.", "Formation energy: −2.457 eV per atom, from bcc Ba (space group Im-3m), antiferromagnetic δ-Mn (space group Im-3m, not its usual form) and O₂ molecules.", "Magnetism: antiferromagnetic, with no net moment. Spins are opposed in all of the Mn–Mn pairs at 2.40 Å. The spins form alternating (102) layers, 2.2 Å apart. The moments within atomic spheres, whose radii are about 0.4 of each atom's shortest bond and so grow with it, are Mn ±2.60 μB. r²SCAN searched the magnetic orders from seven collinear starts, and its best with opposed spins was then relaxed in r²SCAN0, as were parallel spins. In r²SCAN0 it lies 102 meV per Mn below them. In r²SCAN itself, the best order with opposed spins lies 160 meV per Mn below parallel spins.", "r²SCAN had relaxed the crystal to 13.58 Å³ per atom.", "The first relaxation, in r²SCAN, removed the written distortion, so r²SCAN0 was also started from the starting structure. That start ended within 4 meV per atom of the first, which is too near to rank them on these k-meshes. The first one's result is given.", "Band gap (r²SCAN0): 5.09 eV, direct. That is in the zone of the magnetic cell, which is twice as large as the crystal's primitive cell and folds its bands. On this structure r²SCAN's gap is 2.74 eV, and its least direct gap is 2.82 eV."]}, "run_times": {"this_calculation": ["The learned potential PET-OMat, first guess at the structure, which DFT may not use (10 atoms): 10 s on 4 vCPUs (Intel Xeon).", "r²SCAN single point, 23 runs: from 5 s (10 atoms, 4×4×4 k-mesh, light settings) to 20 s (10 atoms, 392 k-points, spin-polarised) on 4 vCPUs, summing to 4.2 min.", "r²SCAN single point, 4 runs (20 atoms, 144 k-points, spin-polarised): 9 to 22 s each on 16 vCPUs, summing to 65 s.", "r²SCAN relaxation, 3 runs (10 atoms, spin-polarised): from 9 s (80 k-points, 2 steps) to 15 s (80 k-points, 7 steps) on 4 vCPUs (AMD EPYC), summing to 35 s.", "r²SCAN relaxation, 3 runs (spin-polarised): from 9 s (10 atoms, 392 k-points, 2 steps) to 15 s (20 atoms, 36 k-points, 7 steps) on 16 vCPUs (AMD EPYC), summing to 39 s.", "r²SCAN0 single point, 6 runs (spin-polarised): from 26 s to 2.0 min (both of those: 10 atoms, 4×4×4 k-mesh) on 16 vCPUs, summing to 5.3 min.", "PBEsol+U single point, 6 runs (spin-polarised): from 5 s (10 atoms, 3×3×3 k-mesh) to 10 s (20 atoms, 12 k-points) on 4 vCPUs (AMD EPYC), summing to 38 s.", "r²SCAN0 single point, 6 runs (spin-polarised): from 34 s (10 atoms, 4×4×4 k-mesh) to 4.5 min (20 atoms, 32 k-points) on 16 vCPUs, summing to 11 min.", "r²SCAN0 relaxation, 4 runs (spin-polarised): from 55 s (10 atoms, 4×4×4 k-mesh, 5 steps) to 3.5 min (20 atoms, 32 k-points, 7 steps) on 16 vCPUs, summing to 8.1 min.", "r²SCAN single point with band energies, 2 runs (20 atoms, 144 k-points, spin-polarised): 14 s (bands at 18 k-points) and 16 s (bands at 72 k-points) on 16 vCPUs.", "r²SCAN0 single point with band energies (20 atoms, 32 k-points, bands at 2 k-points, spin-polarised): 45 s on 16 vCPUs (AMD EPYC).", "Together these used 7.7 vCPU-hours."]}}